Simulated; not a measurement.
{"material": "amorphous SnO₂", "defect": "Cu in place of Sn", "method": "These results are calculated by density functional theory, in the hybrid HSE06 unless a key names another functional. The film is modelled by 6 periodic cells, with no surface, which were chosen from 8 for a low energy and a wide gap. First the learned potential PET-MAD-S 1.6 quenched them from the melt at about 60 K/ps, with springs to keep hot anions from pairing. r²SCAN then aged each by keeping whichever of over 100 local disturbances lowered it, and r²SCAN+rVV10 relaxed it to zero stress. Plain r²SCAN then relaxed its atoms once more. Each site is a random Sn atom of a cell. The film only relaxes about the defect, and isn't melted or annealed with it, so an impurity that was there during growth may be bonded otherwise. Our plane-wave PAW DFT code relaxed each charge at fixed volume and spin, first in r²SCAN (500 eV) from distorted starts and from the neighbouring charges' structures, and then in HSE06 (450 eV) from the best of those, at the k-point (¼, ¼, ¼), with Γ too for the band edges. Spin–orbit coupling and zero-point motion are left out. Charged cells have Kumagai and Oba's correction, and vertical levels that of Gake et al., both in our own code, with the film's dielectric constants from perturbation theory in r²SCAN, at Γ in one to three of its cells.", "known_error": "In our tests, mostly on vacancies, H and main-group guests in oxides and nitrides, a site's thermodynamic level in HSE06 moved by 0.05 eV in VASP at the same structures (root mean square), by 0.2 in a cell four times as large, and by 0.2 with 60% more starts, which moved a mean of six sites by 0.1. Most hardly moved, and a few by 1 eV or more. Those starts moved HSE06's vertical levels by 0.4 eV, and formation energies in both HSE06 and r²SCAN by 0.2, apart from two sites in Si₃N₄. Where we compared them, HSE06's gaps of such cells lay from about 1.5 eV under measured ones (SiO₂ and AlN) to about 1 over (Nb₂O₅), so whether a level near an edge is in a real film's gap isn't settled.", "check_against_measurements": "In HSE06, eleven vertical levels in amorphous oxides were 0.9 eV from measured absorption, photoemission and detrapping energies (root mean square), which misses our bar of 0.6, though an absorption also has the attraction that these leave out. The error in a change was 1.2 eV, against 2.1 for predicting none. HSE06's thermodynamic levels in two silicate glasses failed against redox potentials in melts: under 80% of pairs were in order, and changes were worse than predicting none. A melt compensates each charge and these cells don't, and the errors follow the defect's charge, by about 1 eV for each unit.", "definitions": "A level is the Fermi level at which two relaxed charges are equal in energy, whatever barrier lies between them. A vertical level keeps the atoms of its first charge, and has no attraction between electron and hole. Each method's edges are its own highest filled and lowest empty levels of the same cell with nothing added. They can be tail states, and they and the film's own traps can lie on the miscoordinated atoms that a fast quench leaves. U is the level at which a charge gains an electron less that at which it loses one. It is given only at sites where every carrier is on or beside the defect, and the spin on the Cu changes in both steps with no bond between anions made or broken, so its mean needn't be the difference of the mean levels. A carrier counts as spread if under about half of it lies in a sphere of 15 atoms' volume. So small a cell can't hold a shallow, hydrogen-like state. A state with no unpaired electron is spin-restricted. Each method has its own state of each charge, which is the lowest that it found, except that one with a spread carrier has to be 0.7 eV lower to count, and one with a carrier trapped elsewhere 0.5 eV. Charges that weren't tried can be lower, as the film itself can trap further carriers. A bond is any contact within 0.45 Å of the covalent radii's sum that no third atom bridges at over 80°. Formation energies have the Fermi level at the method's own valence edge, and exchange atoms with fcc Cu and grey Sn. They leave out what the glass itself gained, where undoing the defect shows a gain. If the Cu held all the change, its formal valence would be the charge plus 4. An atom's spin or share is that in its Voronoi cell.", "charges_tried": ["0", "−1", "−2", "−3"], "site": "2 of 6", "place_angstrom": [4.81, 7.34, 8.83], "bonds_of_the_Sn_that_was_there_in_r2scan": "O at 1.96, O at 2.11, O at 2.11, O at 2.14, O at 2.14, O at 2.15 Å", "the_host_cells_atoms_by_number_of_bonds_in_r2scan": {"O": {"2": 4, "3": 56, "4": 10}, "Sn": {"5": 3, "6": 23, "7": 9}}, "structure_before_relaxing_made_from_the_r2scan_host": {"lattice_angstrom": [[10.684, 0.079, 0.091], [0.08, 10.885, -0.534], [0.09, -0.547, 10.943]], "positions_angstrom": {"O1": [8.54, 5.95, 9.54], "O2": [9.64, 9.65, 10.54], "O3": [2.0, 9.59, 6.61], "O4": [3.53, 5.63, 8.74], "O5": [5.87, 1.41, 10.62], "O6": [6.85, 0.11, 1.26], "O7": [3.87, 0.98, 1.04], "O8": [8.91, 6.04, 1.43], "O9": [4.25, 3.49, 10.02], "O10": [4.95, 7.93, 4.09], "O11": [1.84, 1.67, 6.07], "O12": [7.99, 8.51, 0.15], "O13": [8.83, 10.23, 6.67], "O14": [2.06, 0.23, 3.37], "O15": [10.3, 2.63, 3.07], "O16": [9.16, 7.64, 7.23], "O17": [1.13, 5.46, -0.35], "O18": [10.37, 3.08, 8.44], "O19": [6.33, 6.54, 7.89], "O20": [7.32, 1.77, 6.34], "O21": [7.61, 7.57, 5.33], "O22": [5.47, 6.43, 10.62], "O23": [8.42, 0.75, 9.79], "O24": [5.09, 8.65, 7.17], "O25": [8.56, 5.65, 3.9], "O26": [0.25, 7.4, 5.25], "O27": [2.28, 2.73, 3.47], "O28": [2.45, 8.67, 4.12], "O29": [8.01, 2.98, 4.08], "O30": [2.71, 10.86, 9.08], "O31": [10.23, 0.19, 2.75], "O32": [5.16, 9.18, 9.87], "O33": [7.83, -0.03, 3.62], "O34": [2.99, 7.88, 9.74], "O35": [8.17, 4.74, 6.55], "O36": [3.17, 7.04, 6.53], "O37": [9.96, 8.47, 2.33], "O38": [4.56, 3.54, 1.83], "O39": [2.04, 3.08, 0.85], "O40": [3.33, 5.92, 1.43], "O41": [6.21, 5.95, 1.94], "O42": [7.56, 8.81, 8.74], "O43": [4.84, 2.38, 5.44], "O44": [2.49, 4.12, 6.51], "O45": [5.7, 3.92, 7.39], "O46": [1.6, 10.46, 0.39], "O47": [0.34, 8.66, 8.39], "O48": [0.48, 5.07, 2.32], "O49": [5.03, 0.73, 3.43], "O50": [10.56, 10.27, 4.71], "O51": [9.55, 3.29, 11.33], "O52": [2.69, 5.81, 3.93], "O53": [1.7, 7.96, 1.78], "O54": [6.39, -0.06, 8.2], "O55": [0.21, 0.35, 8.24], "O56": [5.79, 5.1, 4.61], "O57": [9.85, 1.99, 6.09], "O58": [2.15, 2.53, 8.98], "O59": [0.2, 1.68, 0.08], "O60": [10.86, 7.25, 10.48], "O61": [7.4, 2.97, 1.64], "O62": [6.3, 10.06, 5.16], "O63": [7.15, 8.34, 2.58], "O64": [0.75, 5.83, 7.62], "O65": [4.14, 1.62, 8.04], "O66": [10.81, 4.8, 5.43], "O67": [3.81, -0.05, 5.98], "O68": [7.86, 2.95, 8.66], "O69": [4.33, 9.07, 1.82], "O70": [6.73, 4.84, -0.43], "Sn71": [3.39, 7.47, 2.79], "Sn72": [6.72, -0.47, 10.16], "Sn73": [9.26, 6.26, 5.73], "Sn74": [3.28, 1.38, 4.55], "Sn75": [2.43, 4.4, 2.45], "Sn76": [11.27, 3.11, 10.31], "Sn77": [6.7, 6.65, 3.78], "Sn78": [5.98, 9.79, 3.19], "Sn79": [-0.05, 9.17, 6.4], "Sn80": [3.5, 9.87, 0.16], "Sn81": [9.11, 4.2, 2.53], "Sn82": [7.84, 2.51, 10.61], "Sn83": [1.68, 6.39, 9.24], "Sn84": [3.55, 2.18, -0.57], "Sn85": [7.34, 6.72, 0.41], "Sn86": [6.68, 3.61, 5.5], "Sn87": [8.7, 9.86, 1.45], "Sn88": [0.61, 3.25, 6.6], "Sn89": [1.08, 1.45, 1.98], "Sn90": [10.78, 6.82, 1.3], "Sn91": [2.24, 0.61, 7.71], "Sn92": [4.94, 5.12, 0.56], "Sn93": [7.27, 4.88, 8.37], "Sn94": [0.85, 9.46, 3.05], "Sn95": [3.68, 8.76, 5.74], "Sn96": [0.62, 10.27, 9.58], "Sn97": [3.81, 3.76, 8.0], "Sn98": [8.89, 1.33, 7.81], "Sn99": [5.7, 1.81, 1.82], "Sn100": [1.74, 5.98, 5.78], "Sn101": [5.56, 0.88, 6.69], "Sn102": [9.27, 7.87, 9.33], "Sn103": [7.16, 8.94, 6.75], "Sn104": [9.19, 1.29, 4.32], "Cu105": [4.81, 7.34, 8.83]}}, "gap_in_hse06_ev": 2.18, "gap_in_r2scan_ev": 1.09, "levels": [{"charges": "0/−1", "above_valence_edge_in_hse06_ev": 1.52, "below_conduction_edge_in_hse06_ev": 0.66, "above_valence_edge_in_r2scan_ev": 0.36, "notes_on_hse06": ["Here a carrier lies mainly on the film's atoms beyond the defect's first neighbours at charge 0, in a trap that the film has anyway or that the defect made."]}, {"charges": "−1/−2", "above_valence_edge_in_hse06_ev": 1.43, "below_conduction_edge_in_hse06_ev": 0.75, "above_valence_edge_in_r2scan_ev": 0.96}, {"charges": "−2/−3", "above_valence_edge_in_hse06_ev": 3.8, "below_conduction_edge_in_hse06_ev": -1.62, "above_valence_edge_in_r2scan_ev": 2.58, "notes_on_hse06": ["Here it lies above the conduction edge, so charge −3 is at best metastable."]}, {"charges": "0/−2", "above_valence_edge_in_hse06_ev": 1.47, "below_conduction_edge_in_hse06_ev": 0.71, "above_valence_edge_in_r2scan_ev": 0.66, "notes_on_hse06": ["Here a carrier lies mainly on the film's atoms beyond the defect's first neighbours at charge 0, in a trap that the film has anyway or that the defect made."]}], "vertical_levels": [{"from_charge": "−1", "to_charge": "−2", "above_valence_edge_in_hse06_ev": 3.21, "below_conduction_edge_in_hse06_ev": -1.03, "notes_on_hse06": ["Here it lies within the conduction band."]}, {"from_charge": "−3", "to_charge": "−2", "above_valence_edge_in_hse06_ev": 2.95, "below_conduction_edge_in_hse06_ev": -0.77, "notes_on_hse06": ["Here it lies within the conduction band."]}], "u_by_charge_in_hse06_ev": {"−2": 2.37}, "states_in_hse06": [{"charge": "0", "unpaired_electrons": 1, "carriers": "some trapped elsewhere in the film", "lowest_of_the_charges_tried_at_fermi_levels": "below 1.47 eV", "formation_energy_in_r2scan_ev": 5.3, "bonds_of_the_added_Cu": "O at 1.75, O at 1.83, O at 1.84, O at 1.84 Å", "atoms_with_most_spin": [{"atom": "O22", "spin": 0.81, "from_the_added_atom_angstrom": 3.3, "bonds": "Sn at 2.07, Sn at 2.27 Å"}, {"atom": "O19", "spin": 0.17, "from_the_added_atom_angstrom": 1.8, "bonds": "Cu at 1.75, Sn at 1.99 Å"}], "other_minima": [{"uncorrected_energy_over_this_in_hse06_ev": 0.4, "unpaired_electrons": 3}, {"uncorrected_energy_over_this_in_hse06_ev": 0.55, "unpaired_electrons": 3, "carriers": "on or beside the defect"}, {"uncorrected_energy_over_this_in_hse06_ev": 0.59, "unpaired_electrons": 1, "carriers": "on or beside the defect"}, {"uncorrected_energy_over_this_in_hse06_ev": 0.67, "unpaired_electrons": 1, "carriers": "on or beside the defect"}, {"uncorrected_energy_over_this_in_hse06_ev": 0.68, "unpaired_electrons": 3, "carriers": "on or beside the defect"}], "unpaired_electrons_tried_in_either_method": [1, 3], "starts": {"HSE06": 9, "r²SCAN": 34}, "largest_force_ev_per_angstrom": 0.018, "relaxed_positions_of_atoms_that_moved_over_0.15_angstrom": {"O1": [8.37, 5.98, 9.65], "O5": [6.13, 1.5, 10.61], "O6": [7.1, 0.31, 1.3], "O7": [3.3, 1.07, 1.1], "O9": [4.07, 3.21, 10.21], "O15": [10.17, 2.78, 3.2], "O16": [8.81, 7.42, 7.34], "O19": [5.97, 6.53, 8.73], "O20": [7.26, 1.82, 6.55], "O22": [5.28, 6.33, 10.98], "O23": [8.51, 0.86, 9.7], "O24": [5.26, 8.23, 6.91], "O25": [8.44, 5.39, 3.97], "O26": [0.13, 7.43, 5.44], "O29": [7.43, 2.45, 4.06], "O31": [10.32, 0.34, 2.67], "O32": [4.99, 10.08, 9.95], "O33": [7.93, -0.18, 3.62], "O35": [7.92, 4.81, 6.58], "O38": [4.9, 3.19, 2.02], "O39": [1.71, 3.34, 1.12], "O40": [3.43, 5.66, 1.73], "O41": [6.22, 5.76, 2.02], "O45": [5.55, 3.99, 7.45], "O46": [1.47, 10.29, 0.36], "O47": [0.17, 8.69, 8.28], "O48": [0.33, 5.34, 2.48], "O49": [5.09, 0.58, 3.4], "O51": [9.69, 3.44, 11.22], "O52": [2.51, 5.9, 4.1], "O54": [6.3, -0.24, 8.2], "O55": [0.22, 0.32, 8.08], "O56": [5.66, 5.06, 4.72], "O58": [2.04, 2.63, 8.71], "O59": [0.35, 1.68, -0.03], "O61": [7.72, 3.14, 1.62], "O63": [7.03, 8.13, 2.56], "O64": [0.8, 5.92, 7.79], "O66": [10.73, 4.83, 5.62], "Sn72": [6.88, -0.37, 10.19], "Sn75": [2.12, 4.48, 2.72], "Sn76": [11.42, 3.15, 10.31], "Sn77": [6.64, 6.51, 3.83], "Sn79": [0.0, 9.33, 6.34], "Sn81": [9.23, 4.34, 2.39], "Sn82": [7.94, 2.63, 10.57], "Sn83": [1.78, 6.49, 9.36], "Sn84": [4.05, 1.7, -0.65], "Sn85": [7.2, 6.8, 0.53], "Sn86": [6.54, 3.56, 5.6], "Sn87": [8.83, 9.98, 1.36], "Sn89": [1.35, 1.43, 1.79], "Sn92": [4.95, 4.74, 0.77], "Sn93": [7.12, 4.93, 8.46], "Sn97": [3.72, 3.66, 8.14], "Sn99": [6.33, 1.9, 2.41], "Sn100": [1.63, 6.01, 5.95], "Cu105": [4.51, 6.82, 7.81]}}, {"charge": "−1", "unpaired_electrons": 0, "carriers": "on or beside the defect", "formation_energy_in_r2scan_ev": 5.66, "correction_included_in_hse06_ev": 0.2, "bonds_of_the_added_Cu": "O at 1.74, O at 1.83, O at 1.83, O at 1.85 Å", "other_minima": [{"uncorrected_energy_over_this_in_hse06_ev": 0.08, "unpaired_electrons": 2, "carriers": "some trapped elsewhere in the film"}, {"uncorrected_energy_over_this_in_hse06_ev": 0.3, "unpaired_electrons": 2}, {"uncorrected_energy_over_this_in_hse06_ev": 0.38, "unpaired_electrons": 2}, {"uncorrected_energy_over_this_in_hse06_ev": 0.41, "unpaired_electrons": 0}], "unpaired_electrons_tried_in_either_method": [0, 2], "starts": {"HSE06": 5, "r²SCAN": 29}, "largest_force_ev_per_angstrom": 0.008, "relaxed_positions_of_atoms_that_moved_over_0.15_angstrom": {"O1": [8.3, 6.04, 9.73], "O2": [9.59, 9.75, 10.43], "O3": [2.04, 9.54, 6.44], "O5": [6.14, 1.56, 10.58], "O6": [7.09, 0.31, 1.31], "O7": [3.27, 1.16, 1.04], "O8": [8.9, 6.24, 1.44], "O9": [4.09, 3.28, 10.29], "O10": [4.92, 7.85, 3.93], "O12": [7.96, 8.61, 0.27], "O14": [2.18, 0.16, 3.3], "O15": [10.13, 2.92, 3.27], "O16": [8.78, 7.41, 7.38], "O17": [1.22, 5.58, -0.28], "O19": [6.01, 6.64, 8.62], "O20": [7.24, 1.84, 6.6], "O22": [5.12, 6.33, 11.62], "O23": [8.51, 0.91, 9.7], "O24": [5.23, 8.24, 6.79], "O25": [8.45, 5.42, 4.04], "O26": [0.1, 7.4, 5.48], "O28": [2.52, 8.49, 3.87], "O29": [7.42, 2.48, 4.1], "O31": [10.32, 0.44, 2.68], "O32": [5.0, 10.18, 9.9], "O33": [7.96, -0.17, 3.61], "O35": [7.87, 4.83, 6.62], "O36": [3.09, 7.12, 6.64], "O37": [10.12, 8.63, 2.23], "O38": [4.91, 3.14, 2.05], "O39": [1.6, 3.39, 1.21], "O40": [3.39, 5.51, 1.96], "O41": [6.52, 5.49, 2.15], "O44": [2.42, 4.11, 6.68], "O45": [5.52, 3.98, 7.52], "O46": [1.44, 10.33, 0.35], "O47": [0.15, 8.71, 8.28], "O48": [0.27, 5.42, 2.53], "O49": [5.14, 0.62, 3.46], "O50": [10.67, 10.28, 4.58], "O51": [9.66, 3.52, 11.21], "O52": [2.44, 5.7, 4.32], "O53": [1.84, 7.88, 1.55], "O54": [6.31, -0.24, 8.19], "O55": [0.24, 0.31, 8.06], "O56": [5.63, 5.08, 4.82], "O59": [0.33, 1.71, -0.02], "O61": [7.8, 3.06, 1.62], "O63": [7.05, 8.09, 2.56], "O64": [0.77, 5.95, 7.87], "O65": [4.18, 1.49, 8.12], "O66": [10.67, 4.78, 5.74], "O68": [7.88, 3.17, 8.69], "O69": [4.39, 9.29, 1.68], "O70": [6.56, 4.93, -0.34], "Sn71": [3.67, 7.49, 2.28], "Sn72": [6.9, -0.32, 10.2], "Sn73": [9.14, 6.21, 5.81], "Sn75": [1.99, 4.47, 2.89], "Sn76": [11.42, 3.17, 10.37], "Sn77": [6.63, 6.48, 3.88], "Sn78": [6.1, 9.69, 3.17], "Sn79": [-0.02, 9.31, 6.32], "Sn80": [3.41, 9.97, 0.05], "Sn81": [9.16, 4.43, 2.4], "Sn82": [7.92, 2.71, 10.57], "Sn83": [1.81, 6.54, 9.39], "Sn84": [4.05, 1.78, -0.68], "Sn85": [7.12, 6.86, 0.66], "Sn86": [6.5, 3.57, 5.67], "Sn87": [8.88, 10.02, 1.35], "Sn88": [0.66, 3.11, 6.65], "Sn89": [1.34, 1.45, 1.8], "Sn92": [4.96, 4.78, 0.93], "Sn93": [7.07, 4.99, 8.51], "Sn94": [1.02, 9.48, 2.95], "Sn95": [3.66, 8.66, 5.5], "Sn97": [3.69, 3.69, 8.24], "Sn99": [6.36, 1.91, 2.42], "Sn100": [1.59, 5.97, 6.05], "Cu105": [4.51, 6.86, 7.77]}}, {"charge": "−2", "unpaired_electrons": 1, "carriers": "on or beside the defect", "lowest_of_the_charges_tried_at_fermi_levels": "above 1.47 eV", "formation_energy_in_r2scan_ev": 6.62, "correction_included_in_hse06_ev": 0.41, "bonds_of_the_added_Cu": "O at 1.85, O at 1.92, O at 1.99, O at 2.21 Å", "atoms_with_most_spin": [{"atom": "Cu105", "spin": 0.77}], "other_minima": [{"uncorrected_energy_over_this_in_hse06_ev": 0.53, "unpaired_electrons": 1}], "unpaired_electrons_tried_in_either_method": [1], "starts": {"HSE06": 3, "r²SCAN": 19}, "largest_force_ev_per_angstrom": 0.026, "relaxed_positions_of_atoms_that_moved_over_0.15_angstrom": {"O1": [8.38, 5.94, 9.68], "O4": [3.61, 5.29, 9.17], "O5": [6.14, 1.4, 10.86], "O6": [7.0, -0.25, 1.4], "O7": [3.33, 1.07, 1.01], "O9": [4.1, 3.07, 10.11], "O10": [4.85, 7.47, 4.15], "O12": [8.42, 8.39, 0.31], "O13": [8.69, 9.88, 6.61], "O14": [2.26, 0.18, 3.31], "O15": [10.15, 2.8, 3.23], "O16": [8.92, 7.19, 7.39], "O18": [10.36, 3.45, 8.56], "O19": [6.23, 6.66, 7.87], "O20": [7.19, 1.52, 6.4], "O21": [7.54, 7.36, 5.29], "O22": [5.5, 6.55, 10.72], "O23": [8.57, 0.85, 9.93], "O24": [5.33, 9.15, 6.87], "O25": [8.47, 5.48, 3.89], "O26": [0.15, 7.36, 5.37], "O29": [7.53, 2.6, 4.15], "O30": [2.58, 10.78, 8.93], "O31": [10.46, 0.36, 2.73], "O32": [5.02, 9.98, 9.84], "O33": [8.09, -0.12, 3.65], "O34": [3.21, 7.82, 9.77], "O35": [7.97, 4.68, 6.53], "O36": [3.33, 7.03, 6.58], "O37": [10.09, 8.57, 2.42], "O38": [4.41, 3.78, 1.86], "O39": [1.71, 3.33, 1.04], "O41": [6.16, 5.78, 1.91], "O42": [7.57, 8.75, 8.98], "O43": [4.8, 2.22, 5.66], "O45": [5.59, 3.99, 7.49], "O46": [1.5, 10.28, 0.28], "O47": [0.11, 8.7, 8.3], "O48": [0.45, 5.31, 2.44], "O49": [5.1, 1.19, 3.22], "O54": [6.69, 0.18, 8.39], "O55": [0.07, 0.31, 8.09], "O56": [5.84, 4.56, 4.29], "O57": [9.69, 2.01, 6.21], "O58": [2.01, 2.49, 8.62], "O59": [0.39, 1.68, -0.02], "O60": [11.02, 7.33, 10.47], "O61": [7.54, 3.35, 1.7], "O62": [5.88, 10.05, 4.58], "O63": [6.95, 8.2, 2.47], "O64": [0.94, 6.07, 7.74], "O65": [4.24, 1.36, 8.12], "O66": [10.81, 4.8, 5.66], "O67": [3.63, -0.07, 6.03], "O70": [6.53, 4.83, -0.55], "Sn72": [6.96, -0.42, 10.35], "Sn73": [9.22, 6.11, 5.69], "Sn77": [6.61, 6.54, 3.72], "Sn78": [6.16, 10.12, 2.66], "Sn81": [9.3, 4.35, 2.36], "Sn83": [1.89, 6.35, 9.39], "Sn84": [4.13, 1.62, -0.74], "Sn85": [7.24, 6.89, 0.61], "Sn86": [6.56, 3.37, 5.79], "Sn87": [9.0, 9.97, 1.42], "Sn88": [0.62, 3.16, 6.78], "Sn89": [1.42, 1.43, 1.79], "Sn92": [4.72, 5.18, 0.29], "Sn94": [0.99, 9.57, 3.05], "Sn97": [3.73, 3.56, 8.12], "Sn98": [8.59, 1.09, 7.85], "Sn99": [5.96, 3.02, 2.85], "Sn101": [5.56, 0.38, 6.73], "Sn102": [9.33, 7.75, 9.38], "Sn103": [7.2, 8.33, 7.04], "Cu105": [4.8, 7.14, 8.95]}}, {"charge": "−3", "unpaired_electrons": 0, "carriers": "on or beside the defect", "formation_energy_in_r2scan_ev": 9.21, "correction_included_in_hse06_ev": 0.98, "bonds_of_the_added_Cu": "O at 1.91, O at 1.98, O at 2.25, O at 2.36 Å", "other_minima": [{"uncorrected_energy_over_this_in_hse06_ev": -0.24, "unpaired_electrons": 2, "carriers": "some away from the defect"}], "unpaired_electrons_tried_in_either_method": [0, 2], "starts": {"HSE06": 2, "r²SCAN": 19}, "largest_force_ev_per_angstrom": 0.018, "relaxed_positions_of_atoms_that_moved_over_0.15_angstrom": {"O1": [8.36, 5.94, 9.69], "O3": [1.97, 9.44, 6.58], "O4": [3.61, 5.23, 9.25], "O5": [6.15, 1.39, 10.86], "O6": [7.01, -0.26, 1.39], "O7": [3.33, 1.05, 1.01], "O9": [4.09, 3.02, 10.1], "O10": [4.86, 7.47, 4.15], "O12": [8.41, 8.38, 0.32], "O13": [8.69, 9.87, 6.61], "O14": [2.26, 0.19, 3.31], "O15": [10.16, 2.8, 3.22], "O16": [8.96, 7.18, 7.39], "O18": [10.35, 3.44, 8.56], "O19": [6.26, 6.64, 7.77], "O20": [7.2, 1.5, 6.37], "O21": [7.59, 7.38, 5.27], "O22": [5.48, 6.54, 10.86], "O23": [8.58, 0.85, 9.92], "O24": [5.36, 9.18, 6.81], "O25": [8.49, 5.46, 3.9], "O26": [0.15, 7.34, 5.37], "O29": [7.54, 2.63, 4.15], "O30": [2.57, 10.77, 8.93], "O31": [10.46, 0.36, 2.74], "O32": [5.02, 9.98, 9.84], "O33": [8.09, -0.11, 3.64], "O34": [3.16, 7.85, 9.76], "O35": [7.97, 4.67, 6.53], "O36": [3.33, 7.01, 6.54], "O37": [10.09, 8.57, 2.42], "O38": [4.4, 3.82, 1.83], "O39": [1.71, 3.32, 1.04], "O41": [6.26, 5.69, 1.99], "O42": [7.6, 8.75, 8.97], "O43": [4.8, 2.21, 5.68], "O45": [5.58, 3.98, 7.5], "O46": [1.49, 10.29, 0.29], "O47": [0.1, 8.69, 8.31], "O48": [0.46, 5.3, 2.44], "O49": [5.1, 1.25, 3.2], "O54": [6.69, 0.2, 8.39], "O55": [0.07, 0.3, 8.08], "O56": [5.81, 4.56, 4.33], "O57": [9.7, 2.0, 6.2], "O58": [1.99, 2.47, 8.6], "O59": [0.38, 1.68, -0.03], "O60": [11.01, 7.32, 10.47], "O61": [7.56, 3.29, 1.69], "O62": [5.86, 10.09, 4.53], "O63": [6.94, 8.21, 2.47], "O64": [0.97, 6.06, 7.75], "O65": [4.22, 1.33, 8.11], "O66": [10.82, 4.78, 5.67], "O67": [3.62, -0.08, 6.02], "O70": [6.5, 4.82, -0.56], "Sn72": [6.97, -0.43, 10.33], "Sn73": [9.23, 6.09, 5.7], "Sn78": [6.14, 10.14, 2.62], "Sn81": [9.29, 4.36, 2.35], "Sn83": [1.91, 6.35, 9.39], "Sn84": [4.13, 1.59, -0.74], "Sn85": [7.22, 6.89, 0.65], "Sn86": [6.56, 3.36, 5.8], "Sn87": [8.99, 9.95, 1.43], "Sn88": [0.63, 3.14, 6.79], "Sn89": [1.42, 1.42, 1.78], "Sn91": [2.21, 0.5, 7.58], "Sn92": [4.65, 5.21, 0.21], "Sn94": [1.0, 9.57, 3.05], "Sn97": [3.72, 3.53, 8.12], "Sn98": [8.58, 1.08, 7.84], "Sn99": [5.96, 3.1, 2.83], "Sn101": [5.56, 0.37, 6.71], "Sn102": [9.33, 7.73, 9.39], "Sn103": [7.2, 8.3, 7.04]}}]}